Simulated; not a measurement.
{"material": "amorphous In₃₈Zn₃₄Hf₂₈ oxide", "nominal_atomic_percent": {"Hf": 11.34, "In": 15.38, "O": 59.51, "Zn": 13.77}, "how_its_cells_were_made": "The learned potential PET-MAD-S 1.6 cooled 6 melts of about 102 atoms (starting temperature 3800 to 4400 K) at 85 to 250 K/ps, with its pressure corrected to DFT's, to 45% of their starting temperature, and then to 300 K in a few ps. VASP, in r²SCAN+rVV10 without spin, then relaxed each glass's atoms and volume at 0 K. Springs kept the hot anions from pairing. So fast a quench leaves more disorder than a real glass has, and the composition may really crystallise or unmix.", "cell": "Number 4 of 6. One cell's values scatter about the glass's.", "atoms_in_the_cell": {"Hf": 11, "In": 14, "O": 57, "Zn": 14}, "structure": {"method": "A learned potential's quench, last relaxed in r²SCAN+rVV10 by our DFT code.", "cubic_cell_side_angstrom": 10.756, "positions_angstrom": {"Hf": [[0.49, 2.13, 8.02], [8.71, 5.17, 3.78], [0.33, 2.48, 2.4], [0.73, 7.34, 4.51], [3.83, 9.35, 4.57], [5.41, 3.87, 1.82], [8.36, 0.7, 8.43], [2.62, 3.58, 10.07], [5.46, 6.25, 4.02], [0.63, 5.22, 6.84], [1.83, 1.78, 5.2]], "In": [[10.04, 7.48, 0.99], [2.07, 7.23, 9.64], [6.96, 10.69, 5.69], [8.71, 2.88, 0.21], [6.36, 4.37, 9.49], [0.88, 9.41, 7.15], [4.76, 2.35, 7.57], [3.52, 1.44, 2.4], [4.74, 8.72, 1.24], [2.15, 5.28, 1.9], [1.5, 9.41, 2.04], [3.41, 10.26, 9.59], [6.62, 0.75, 2.71], [7.01, 8.72, 9.32]], "O": [[9.63, 5.05, 7.68], [1.25, 3.87, 8.57], [9.77, 10.02, 7.91], [10.29, 5.74, 4.87], [3.85, 2.91, 0.9], [2.16, 8.65, 5.53], [9.66, 3.84, 2.63], [8.13, 3.83, 5.2], [6.32, 1.82, 6.4], [4.03, 5.18, 2.81], [5.08, 8.73, 9.96], [0.15, 9.1, 3.61], [0.02, 1.37, 4.15], [2.43, 8.93, 8.39], [7.33, 2.41, 9.21], [1.21, 3.61, 0.95], [4.78, 0.86, 9.05], [8.79, 6.84, 2.52], [0.08, 6.79, 10.01], [1.34, 0.69, 6.84], [8.41, 9.23, 5.14], [2.09, 5.86, 5.12], [8.15, 7.65, 10.71], [4.97, 0.12, 1.39], [2.11, 3.05, 3.52], [7.66, 10.63, 10.22], [0.63, 3.27, 6.15], [8.0, 9.92, 2.44], [2.18, 6.21, 7.78], [7.88, 7.34, 7.98], [1.63, 0.77, 1.71], [7.32, 6.6, 4.82], [9.29, 1.97, 7.08], [6.77, 4.89, 2.94], [2.7, 8.89, 0.34], [8.32, 4.83, 10.46], [6.62, 4.63, 7.52], [3.33, 8.6, 2.88], [9.97, 1.63, 9.53], [10.74, 7.59, 6.48], [0.98, 6.9, 2.39], [3.33, 2.71, 6.12], [10.67, 9.52, 0.6], [4.34, 3.71, 9.03], [6.81, 2.37, 1.14], [5.99, 7.56, 2.43], [9.74, 1.42, 1.32], [1.93, 1.45, 9.53], [5.26, 2.36, 3.35], [2.94, 0.38, 4.22], [8.01, 1.12, 4.27], [5.62, 10.16, 4.24], [7.03, 10.13, 7.67], [2.77, 5.55, 10.67], [4.68, 7.61, 5.38], [5.72, 5.28, 0.43], [5.11, 4.73, 5.23]], "Zn": [[6.23, 3.15, 4.98], [8.29, 3.7, 7.22], [3.19, 7.02, 6.45], [8.92, 10.31, 0.85], [9.14, 6.19, 9.21], [8.96, 8.45, 6.8], [9.47, 10.43, 3.87], [7.09, 6.21, 6.65], [7.21, 6.38, 1.12], [3.27, 4.28, 4.82], [0.53, 0.65, 10.73], [6.02, 1.12, 10.49], [7.7, 8.27, 3.5], [9.34, 2.31, 5.1]]}}, "density": {"method": "The volume that VASP's r²SCAN+rVV10 gave after the learned potential's quench.", "known_error": "It was 4% from the measured density (root mean square) in 45 oxide glasses and dense films.", "g_per_cm3": 7.2}, "thermal_conductivity": {"method": "Calculated by the harmonic theory of Allen and Feldman, in r²SCAN+rVV10 without spin, by our plane-wave PAW DFT code. That relaxed the cell's atoms again at its volume, to 0.003 eV/Å, and found its force constants by perturbation theory, at 500 eV and Γ. They were interpolated to 4×4×4 wavevectors, with the long-ranged forces of the Born charges. A mode's diffusivity sums its couplings to the others by the heat flux, and we gave that sum's delta function a Gaussian's standard deviation of 0.99 meV, which is four spacings of the lower half of the modes. The modes have Bose–Einstein statistics, and the structure is frozen at every temperature. Anharmonicity, the long free paths of sound waves, any electrons' heat and a film's interfaces are left out.", "known_error": "It usually reads low, and it failed its check on films. For about 55 bulk oxide glasses at room temperature, it gave a median 0.8 of the measured value, and 0.65 to 1.1 for eight in ten. About a quarter of those were measured as diffusivities, which we multiplied by our own heat capacities. For 19 oxide and nitride films the median was 0.8 too, but that range was 0.5 to 1.6, and it predicted the changes between one laboratory's films no better than assuming none. In–Zn and In–Ga–Zn oxides read 0.45 to 0.75, and no oxide of Hf or Zr could be checked. Other temperatures are nearly unchecked, and the cold values can be much lower still, as Si₃N₄'s was at 100 K.", "at_300_k_w_per_m_k": 0.776, "along_x_y_and_z_at_300_k_w_per_m_k": [0.768, 0.769, 0.791], "by_temperature_w_per_m_k": {"100 K": 0.431, "150 K": 0.567, "200 K": 0.663, "250 K": 0.73, "300 K": 0.776, "400 K": 0.832, "500 K": 0.863, "600 K": 0.881}}, "dielectric_response": {"method": "Perturbation theory in r²SCAN+rVV10 by our DFT code, on a shifted 2×2×2 mesh, with the ions' part from the harmonic modes at Γ. One soft mode can dominate that part in a cell.", "known_error": "These weren't themselves checked against measurements. In 356 oxide cells both constants were a median 2% above those of a method in VASP, whose static constant erred by about 25% against measured oxides. That one was 1.6 to 1.8 times too high for five of nine films with much La or Zr, and only 0.4 to 0.6 of the four highest measured constants, those of Nb₂O₅, SrTa₂O₆, LaLuO₃ and a bismuth borate.", "electronic_dielectric_constant": 4.22, "static_dielectric_constant": 16.7, "mean_born_charges_e": {"Hf": 4.95, "In": 3.23, "O": -2.29, "Zn": 2.19}}, "notes_on_the_results": {"remarks": ["1 of the 6 melts showed Bragg peaks at first, and ended amorphous only when cooled again, faster."]}, "run_times": ["r²SCAN+rVV10 relaxation, perturbation theory with a field and Allen–Feldman sums in our DFT code (96 atoms): 647 s on 16 vCPUs (AMD EPYC)."]}